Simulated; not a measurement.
{"formula": "Pb3ZrTi2O9", "space_group": "Cm", "property": "dielectric response", "method": {"name": "r²SCAN perturbation theory, at 0 K", "program": "dft", "known_error": "In our tests of r²SCAN on salts of Pb or Bi, without spin–orbit coupling, the static permittivity was typically 17% from the measured one and up to 68% (12 crystals), and no electronic permittivity under 10 was compared with a measurement."}, "notes": ["r²SCAN can greatly overstate the polar distortion of a salt of Pb or Bi, and the frequencies and the static permittivity may then be well off.", "The indices and the reflectance, at normal incidence, hold well below the gap and above the vibrations, and the polarisability is by Clausius and Mossotti's relation. A single permittivity is a mean over directions, and the single index and the reflectance follow from the mean electronic permittivity. The principal indices are listed lowest first, and the birefringence is their spread.", "Tensors have x along a and y in the plane of a and b, and a Born tensor is that of the atom at its site's listed position, with a row for each direction of the field. An element's sites are numbered in the structure's order.", "The listed frequencies are harmonic, at Γ and transverse, with each degenerate set given once. Stability away from Γ wasn't calculated.", "The static permittivity is for a cell that keeps its shape, so it leaves out any part from a piezoelectric strain.", "The remaining notes are on the crystal's structure and ground state.", "The gap in r²SCAN is typically 20 to 30% too narrow, by our tests."], "values": {"static_permittivity": 108, "electronic_permittivity": 5.96, "ionic_permittivity": 102, "refractive_index": 2.44, "principal_refractive_indices": [2.393, 2.465, 2.466], "birefringence": 0.073, "reflectance_below_the_gap": 0.175, "electronic_polarisability_Å3_per_formula_unit": 30.1, "static_permittivity_tensor": [[37.5, 0, 45.8], [0, 130, 0], [45.8, 0, 157]], "electronic_permittivity_tensor": [[5.75, 0, 0.08], [0, 6.08, 0], [0.08, 0, 6.06]], "born_charges_e": [{"site": "Pb1", "mean": 3.5, "tensor": [[3.27, 0, 0.27], [0, 3.87, 0], [0.2, 0, 3.36]]}, {"site": "Pb2", "mean": 3.59, "tensor": [[3.32, 0, 0.11], [0, 3.54, 0], [0.24, 0, 3.92]]}, {"site": "Pb3", "mean": 3.51, "tensor": [[3.33, 0, 0.3], [0, 3.72, 0], [0.21, 0, 3.49]]}, {"site": "Zr", "mean": 5.93, "tensor": [[5.56, 0, 0.01], [0, 5.91, 0], [-0.04, 0, 6.31]]}, {"site": "Ti1", "mean": 5.36, "tensor": [[5.14, 0, 0.28], [0, 5.51, 0], [0.3, 0, 5.42]]}, {"site": "Ti2", "mean": 5.52, "tensor": [[5.11, 0, -0.08], [0, 5.83, 0], [-0.05, 0, 5.63]]}, {"site": "O1", "mean": -2.8, "tensor": [[-3.47, 0, 0.97], [0, -1.97, 0], [1.03, 0, -2.97]]}, {"site": "O2", "mean": -2.99, "tensor": [[-3.37, 0, 0.97], [0, -2.36, 0], [1.0, 0, -3.23]]}, {"site": "O3", "mean": -2.81, "tensor": [[-3.68, 0, 1.18], [0, -2.03, 0], [1.27, 0, -2.72]]}, {"site": "O4", "mean": -3.15, "tensor": [[-2.74, -0.5, -0.75], [-0.48, -3.55, -0.84], [-0.74, -0.9, -3.16]]}, {"site": "O5", "mean": -3.15, "tensor": [[-2.5, 0.43, -0.69], [0.51, -3.71, 1.04], [-0.8, 1.0, -3.24]]}, {"site": "O6", "mean": -3.1, "tensor": [[-2.37, -0.39, -0.57], [-0.37, -3.75, -0.94], [-0.54, -0.95, -3.2]]}], "infrared_active_frequencies_cm-1": [34, 49, 56, 64, 69, 72, 78, 88, 131, 142, 146, 154, 160, 181, 199, 208, 212, 219, 241, 256, 269, 286, 297, 306, 314, 320, 328, 352, 355, 364, 372, 412, 431, 461, 505, 509, 519, 593, 636, 657, 789, 808], "permittivity_that_each_adds": [35.3, 13.8, 2.66, 1.57, 4.62, 16.0, 0.15, 6.21, 0.15, 0.58, 0.02, 0.13, 1.69, 0.09, 0.71, 6.6, 1.92, 4.19, 1.22, 0.01, 0.01, 0.06, 0.17, 0.06, 0.38, 0.14, 0.24, 0.39, 0.79, 0.07, 0.33, 0.03, 0.03, 0.01, 0.6, 0.35, 0.25, 0.18, 0.02, 0.43, 0.0, 0.01], "other_optical_frequencies_cm-1": [], "highest_polar_longitudinal_frequency_cm-1": 821}, "structure": {"cell": {"a": 10.276, "b": 5.604, "c": 7.035, "beta": 94.12}, "sites": [["Pb", "2a", 0, 0, 0], ["Pb", "2a", 0.3231, 0, 0.6337], ["Pb", "2a", 0.6577, 0, 0.3081], ["Zr", "2a", 0.6818, 0, 0.8039], ["Ti", "2a", 0.0066, 0, 0.4733], ["Ti", "2a", 0.3522, 0, 0.1323], ["O", "2a", 0.2168, 0, 0.275], ["O", "2a", 0.5385, 0, 0.9697], ["O", "2a", 0.8699, 0, 0.6121], ["O", "4b", 0.1232, 0.2377, 0.6052], ["O", "4b", 0.2997, 0.2449, 0.9496], ["O", "4b", 0.4615, 0.2527, 0.2828]], "relaxed_in": "r²SCAN", "starting_structure": "a calculated one from the Alexandria database"}, "ground_state": {"method": "r²SCAN", "program": "dft", "energy_above_hull_meV_per_atom": 20, "magnetic_order": "none"}, "notes_on_the_results": {"notes": ["Of the 102 that the ions add to the mean permittivity, 35.3 comes from the vibration at 34 cm⁻¹ (kinetic energy 81% Pb and 13% O), 16.0 from that at 72 cm⁻¹ (49% Pb and 37% O) and 13.8 from that at 49 cm⁻¹ (82% Pb and 13% O). The polar vibrations' mean frequency, weighted by what each adds and taken over inverse squares, is 48 cm⁻¹.", "The lowest optical vibration's kinetic energy is 81% Pb and 13% O, and the highest one's 91% O."]}, "run_times": {"this_property": ["r²SCAN DFPT Γ-point phonons, permittivity and Born charges with their ground state (15 atoms, 48 k-points, further k-points of its own for the field's response): 48 s on 16 vCPUs (AMD EPYC).", "r²SCAN DFPT Γ-point phonons with their ground state (15 atoms, 240 k-points): 1.9 min on 16 vCPUs (AMD EPYC).", "Together these used 44 vCPU-minutes."]}}